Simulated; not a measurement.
{"formula": "Cs6Po2Se", "space_group": "Immm", "property": "refractive index and optical absorption", "method": {"name": "r²SCAN with spin–orbit coupling, by independent particles, with the shift that would give HSE06's gap without the coupling, and without excitons, local fields or phonons", "program": "dft", "known_error": "In our tests it missed 15 measured gaps of compounds of Tl, Pb or Bi by 0.4 eV on average, mostly too low, and eight refractive indices were 4% too high."}, "notes": ["Each transition is smeared by 0.1 eV, which limits how well an onset is placed.", "The remaining notes are on the crystal's structure and ground state.", "Nearly all the compounds of Po from which the hull is built are copies of like elements' compounds, so a missing competing phase is likelier than usual.", "Without spin–orbit coupling, the gap in r²SCAN+rVV10 of a compound of Pb, Bi or Po can be far wider than the real one, as it is in PbTe and Bi₂Te₃.", "With spin–orbit coupling a gap in r²SCAN+rVV10 is usually too narrow, so it needn't be nearer the real one than the gap without."], "caution": "Some of these results are doubtful; see the notes after them.", "structure": {"cell": {"a": 6.201, "b": 8.855, "c": 18.624}, "sites": [["Cs", "4g", 0, 0.2704, 0], ["Cs", "8l", 0, 0.2387, 0.3408], ["Po", "4i", 0, 0, 0.1643], ["Se", "2c", 0.5, 0.5, 0]], "relaxed_in": "r²SCAN+rVV10", "starting_structure": "a guess, made by putting other elements into another crystal's structure, with its cell estimated from like compounds, by learned potentials and a fit to DFT's volumes"}, "values": {"refractive_index_at_long_wavelengths": 1.99, "electronic_permittivity": 3.96, "refractive_index_at_589_nm": 2.26, "refractive_index_at_589_nm_by_polarisation": {"along a": 2.26, "along b": 2.27, "along c": 2.25}, "birefringence_at_long_wavelengths": 0.007, "birefringence_at_589_nm": 0.016, "abbe_number": null, "onset_of_direct_absorption_at_1_per_μm_eV": 2.14, "onset_above_band_gap_eV": 0.3, "onset_of_direct_absorption_at_10_per_μm_eV": 2.78, "direct_absorption_at_589_nm_per_μm": 0.79, "efficiency_of_an_ideal_solar_cell_0.5_μm_thick_by_direct_absorption_percent": 17.3}, "ground_state": {"method": "r²SCAN+rVV10", "program": "dft", "energy_above_hull_meV_per_atom": 30, "magnetic_order": "none"}, "notes_on_the_results": {"notes": ["Every transition is moved up by 0.33 eV, which without the coupling would make the least direct gap 2.34 eV, as in HSE06. The coupling narrows r²SCAN's least direct gap by 0.44 eV, to 1.56 eV, which the shift makes 1.89 eV. It narrows r²SCAN's band gap by 0.45 eV, and the same change turns the 2.28 eV in HSE06 into 1.83 eV.", "Some polarisation reaches 1 per μm at 2.08 eV, and at 2.17 eV all of them do, a spread of 0.09 eV. By axis, it is first reached at 2.08 eV along a, 2.17 eV along b and 2.15 eV along c.", "Up to 9 eV, the mean ε₂, smoothed by 0.1 eV, has peaks of 3.8 at 3.1 eV, 4.5 at 4.3 eV and 3.9 at 6.2 eV.", "Light of 589 nm lies above the direct gap, so the index there is the real part of a complex one, which we haven't tested and which can change fast with the wavelength. The mean index rises by 0.2452 from 656 to 486 nm, for an Abbe number of 5.1, which doesn't count, since the crystal absorbs at or near those wavelengths.", "Sunlight (AM1.5G) offers 18.8 mA/cm² above the band gap of 1.83 eV, of which a film 500 nm thick on a mirror, with no reflection at its front, absorbs 12.4 by direct transitions. With only the radiative loss of a perfect absorber with that gap, a film's efficiency would be 17.3%.", "Without the coupling, by the same functional and shift, absorption would reach 1 per μm at 2.71 eV, which is 0.43 eV above its band gap of 2.28 eV; the index at 589 nm would be 2.11; a film's efficiency would be 8.7%."]}, "run_times": {"this_property": ["r²SCAN single point, 2 runs (9 atoms): 22 s (24 k-points) and 39 s (72 k-points) on 4 vCPUs (Intel Xeon).", "r²SCAN single point with band energies, 2 runs (9 atoms, 24 k-points): 22 s (bands at 20 k-points) and 62 s (bands at 46 k-points) on 4 vCPUs (Intel Xeon).", "HSE06 single point with band energies (9 atoms, 32 k-points, bands at 4 k-points): 44 s on 32 vCPUs (Intel Xeon).", "r²SCAN+SOC single point with band energies (9 atoms, 24 k-points, with a search for the band edges over many further k-points): 2.7 min on 16 vCPUs (Intel Xeon).", "r²SCAN+SOC single point with independent-particle optics (9 atoms, 45 k-points, 1,215-point k-mesh for the optics, 164 empty bands): 40 min on 32 vCPUs (Intel Xeon).", "r²SCAN single point with independent-particle optics (9 atoms, 45 k-points, 1,215-point k-mesh for the optics, 82 empty bands): 4.2 min on 16 vCPUs (Intel Xeon).", "r²SCAN single point with independent-particle optics (9 atoms, 48 k-points, 82 empty bands, k·p interpolation between the k-points): 14 min on 4 vCPUs (Intel Xeon).", "Together these used 25 vCPU-hours."]}}